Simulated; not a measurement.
{"material": "amorphous SiO₂/largely crystalline HfO₂ with an oxide layer of 75% Ag and 25% Sr", "family": "dipole layers between amorphous silica and largely crystalline hafnia", "design": {"dopant": "Ag", "codopant": "Sr", "share": 25}, "added_cations_1e14_per_cm2": {"Ag": 5.44, "Sr": 1.81}, "method": "Learned potentials made this structure. NEP89 quenched the two films, and PET-MAD relaxed them, and then, with every mass set to 25 u, melted the middle of the stack at 5000 K, held it at 3200 K for 4.5 ps, cooled it to 1400 K in 9 ps and then to 100 K, and relaxed it. r²SCAN at 500 eV (PAW, Γ point, dipole correction) then relaxed it for up to 12 steps, towards 0.12 eV/Å. Atoms tagged 0 stayed where the potentials put them, and those tagged 2 moved as one body. The undoped stacks' and crystalline oxides' values were calculated beforehand in the DFT code, with the same PAW files. A threshold shift is the vacuum step of a blank, which is the same stack with a layer of HfO₂, less this stack's.", "check_against_measurements": "This method missed its check: for six elements, differences between mean shifts were 0.32 V off, where 0.25 was allowed and predicting no change gives 0.44. That supports a large change's direction, and not its size. The other quantities are unchecked. No measured shift was compared for Ag. Measured with Sr alone, in other stacks: the most negative of five caps of unknown dose (Kirsch et al., Applied Physics Letters, 2008), whose shifts were 0.25 to 0.6 V in size (Sivasubramani et al., VLSI Symposium 2007).", "limits": "There is no silicon channel, gate metal or fixed charge, and the layer was put at the interface by hand. The potentials have no explicit long-range electrostatics. PET-MAD's energies favour large dipoles more than r²SCAN's do, so it probably exaggerates differences between layers. The slab's free faces can set its gap. The melt's height is fixed by an assumed volume for each oxide, which the added thickness mostly repeats.", "note": "This is one small glass. Its step scatters from glass to glass by 0.6 to 1.2 V, depending on the layer, so only the mean of many is a prediction. A state's shares are as the DFT code divides it among the atoms, and another division would give other shares.", "zero_of_the_shifts": "The blank only adds HfO₂ to HfO₂, which should shift nothing, yet its vacuum step lies 0.26 ± 0.05 V from that of the stack with no layer, for an unknown cause. So the zero of these shifts is unsure by about that much, and those from the blank were mostly more negative than the measured ones.", "threshold_shift_of_all_cells_V": {"mean": -1.051, "standard_error": 0.075, "cells": 123, "mean_from_the_stack_with_no_layer": -0.787}, "r2SCAN": {"vacuum_step_hafnia_less_silica_eV": -1.125, "slab_gap_eV": 0.935, "highest_filled_state_shares": {"O": 0.44, "Si": 0.0, "Hf": 0.03, "Ag": 0.53, "Sr": 0.0}, "lowest_empty_state_shares": {"O": 0.35, "Si": 0.01, "Hf": 0.03, "Ag": 0.61, "Sr": 0.01}, "threshold_shift_V": -0.303, "largest_force_left_eV_per_angstrom": 0.105, "dopants": {"Ag": {"effective_coordination_number": 3.02, "oxygen_bond_angstrom": 2.312, "share_of_its_oxygens_on_Si": 0.44, "share_of_its_oxygens_on_Hf": 0.81}, "Sr": {"effective_coordination_number": 5.01, "oxygen_bond_angstrom": 2.509, "share_of_its_oxygens_on_Si": 0.0, "share_of_its_oxygens_on_Hf": 1.0}}, "Si_O_Si_bridges": 43, "oxygens_on_one_Si": 10, "O_O_bonds": 0}, "structure_from_the_learned_potentials": {"cell_angstrom": [10.5, 10.5, 29.0], "elements": "O Si Si Si O O O Si O O O Si Si O Si O Si Si Si O Si O O Si O O O Si Si O O O O O Si O O Si O O Si O O O O Si O O Si O O O O Si O Si O O O Si Si O O Si O O O O O O O O O O O O O O O Hf O O O Hf O O O Hf O O Hf O Hf O O O O Hf O O O Hf O O Hf O O Hf Hf Hf O O O Hf O Hf O O O O O Hf Hf Hf Hf O O O Hf Hf O O Hf O O O Hf Hf Hf O Hf O O O O Ag Sr Ag O O O Sr Ag Ag Ag Ag O", "tags": "0011110000011011100100011010011000111010011111001101010011111000110111101221211111121212122121112112222112212112212122121212211112221222112122211111111111111", "positions_angstrom": [[3.377, 3.662, 6.071], [4.443, 4.417, 7.055], [7.029, 6.42, 9.251], [7.306, 1.976, 16.033], [8.397, 4.497, 11.886], [1.536, 6.384, 12.073], [4.053, 10.207, 8.52], [3.452, 9.07, 7.517], [10.32, 10.194, 5.885], [0.429, 7.787, 7.168], [9.6, 4.135, 7.383], [3.61, 8.86, 12.279], [4.758, 10.373, 9.975], [0.727, 4.237, 5.427], [3.807, 2.336, 11.572], [1.532, 0.924, 12.915], [0.922, 7.78, 11.493], [1.226, 7.245, 8.516], [0.24, 4.218, 8.501], [6.855, 2.005, 17.607], [5.361, 7.169, 7.0], [0.87, 9.965, 8.34], [9.397, 2.346, 5.394], [8.363, 8.031, 11.604], [0.648, 1.148, 10.317], [4.699, 8.564, 6.613], [3.896, 1.026, 10.659], [9.644, 3.925, 5.796], [10.428, 0.563, 9.015], [2.026, 8.907, 11.866], [9.003, 10.406, 9.485], [4.219, 6.012, 6.932], [7.773, 5.666, 8.027], [6.551, 6.678, 6.008], [1.06, 1.878, 11.724], [4.898, 3.381, 11.019], [9.966, 3.749, 9.862], [0.819, 9.331, 6.84], [4.166, 2.046, 13.104], [2.749, 7.837, 8.355], [1.814, 3.294, 6.274], [8.03, 7.307, 10.164], [7.738, 0.428, 15.595], [4.566, 9.098, 10.969], [6.41, 4.966, 13.565], [3.122, 5.952, 12.191], [6.019, 4.172, 6.662], [0.948, 5.666, 8.613], [7.825, 0.339, 10.507], [6.334, 0.278, 9.856], [9.992, 1.498, 7.761], [9.93, 8.068, 12.046], [1.41, 1.772, 5.864], [4.68, 4.61, 10.011], [2.364, 9.515, 6.389], [7.235, 5.285, 6.517], [8.547, 3.011, 15.886], [2.288, 2.886, 11.36], [0.669, 7.791, 9.91], [9.136, 3.234, 11.198], [7.887, 5.433, 13.151], [4.112, 3.984, 8.58], [5.928, 7.349, 8.527], [10.37, 1.303, 6.18], [6.155, 5.293, 10.009], [10.269, 2.717, 12.228], [1.483, 3.366, 7.872], [7.832, 9.599, 11.629], [3.901, 7.312, 12.744], [8.155, 1.908, 10.936], [3.609, 5.644, 10.654], [8.346, 4.826, 5.401], [2.924, 1.899, 17.875], [3.315, 5.323, 21.789], [10.314, 0.072, 21.785], [8.547, 1.285, 19.966], [6.813, 7.85, 21.598], [3.468, 2.689, 15.338], [1.06, 4.828, 15.534], [3.023, 7.826, 19.401], [10.032, 6.084, 17.482], [4.778, 5.067, 15.83], [3.596, 9.682, 18.977], [10.315, 3.849, 23.174], [3.585, 7.098, 17.598], [8.563, 2.555, 23.546], [8.797, 3.826, 19.445], [1.564, 1.186, 22.068], [6.695, 6.122, 17.765], [5.063, 7.808, 23.554], [3.315, 3.848, 23.171], [6.141, 2.377, 15.014], [5.066, 1.185, 22.068], [8.746, 6.538, 19.983], [1.613, 1.222, 19.983], [1.362, 8.629, 18.371], [3.313, 2.596, 21.585], [2.752, 0.961, 14.482], [5.124, 1.592, 19.97], [1.568, 4.995, 23.605], [3.314, 0.07, 21.782], [8.564, 6.441, 22.085], [1.563, 2.555, 23.539], [4.953, 6.778, 19.862], [1.997, 3.328, 16.528], [8.564, 10.252, 23.602], [10.315, 5.325, 21.793], [6.945, 7.17, 19.374], [10.313, 9.105, 23.181], [2.028, 0.051, 17.952], [1.474, 6.508, 19.959], [5.064, 2.554, 23.54], [10.307, 2.6, 21.587], [9.662, 4.65, 16.077], [5.065, 4.994, 23.604], [10.367, 5.224, 19.294], [10.305, 7.852, 21.599], [8.562, 7.809, 23.56], [1.213, 1.701, 15.597], [6.813, 2.598, 21.586], [7.663, 7.031, 12.68], [8.564, 1.188, 22.071], [6.88, 2.718, 19.451], [5.066, 6.437, 22.082], [6.816, 3.847, 23.173], [7.494, 8.884, 18.681], [5.241, 3.986, 19.17], [0.142, 3.47, 17.634], [4.887, 3.787, 14.287], [3.314, 9.103, 23.177], [6.816, 5.323, 21.79], [1.565, 10.25, 23.599], [10.338, 2.219, 19.336], [5.063, 10.25, 23.6], [1.562, 7.809, 23.552], [8.566, 4.996, 23.606], [4.783, 5.452, 17.74], [3.277, 2.984, 19.489], [6.814, 9.103, 23.18], [1.271, 3.78, 19.833], [1.564, 6.438, 22.082], [6.815, 0.07, 21.785], [3.312, 7.848, 21.597], [2.985, 4.438, 17.99], [3.462, 4.797, 13.207], [5.984, 10.171, 14.36], [1.527, 7.17, 16.352], [9.845, 0.755, 15.753], [0.054, 0.595, 18.075], [3.901, 9.858, 13.512], [8.909, 5.478, 14.401], [9.752, 9.209, 19.518], [5.782, 7.132, 14.613], [4.506, 8.918, 16.32], [7.189, 8.807, 16.451], [5.751, 10.256, 18.751], [2.556, 10.003, 16.03]]}, "structure_after_r2SCAN": {"cell_angstrom": [10.5, 10.5, 29.0], "elements": "O Si Si Si O O O Si O O O Si Si O Si O Si Si Si O Si O O Si O O O Si Si O O O O O Si O O Si O O Si O O O O Si O O Si O O O O Si O Si O O O Si Si O O Si O O O O O O O O O O O O O O O Hf O O O Hf O O O Hf O O Hf O Hf O O O O Hf O O O Hf O O Hf O O Hf Hf Hf O O O Hf O Hf O O O O O Hf Hf Hf Hf O O O Hf Hf O O Hf O O O Hf Hf Hf O Hf O O O O Ag Sr Ag O O O Sr Ag Ag Ag Ag O", "tags": "0011110000011011100100011010011000111010011111001101010011111000110111101221211111121212122121112112222112212112212122121212211112221222112122211111111111111", "positions_angstrom": [[3.377, 3.662, 6.071], [4.443, 4.417, 7.055], [7.021, 6.409, 9.246], [7.161, 1.801, 15.958], [8.363, 4.505, 11.82], [1.501, 6.34, 12.049], [4.053, 10.207, 8.52], [3.452, 9.07, 7.517], [10.32, 10.194, 5.885], [0.429, 7.787, 7.168], [9.6, 4.135, 7.383], [3.579, 8.808, 12.256], [4.746, 10.353, 9.975], [0.727, 4.237, 5.427], [3.758, 2.316, 11.528], [1.494, 0.874, 12.842], [0.884, 7.739, 11.482], [1.226, 7.245, 8.516], [0.24, 4.218, 8.501], [6.614, 1.859, 17.488], [5.361, 7.169, 7.0], [0.87, 9.965, 8.34], [9.397, 2.346, 5.394], [8.332, 8.006, 11.603], [0.635, 1.162, 10.302], [4.699, 8.564, 6.613], [3.863, 0.998, 10.642], [9.644, 3.925, 5.796], [10.428, 0.563, 9.015], [1.992, 8.858, 11.885], [9.002, 10.401, 9.485], [4.219, 6.012, 6.932], [7.773, 5.666, 8.027], [6.551, 6.678, 6.008], [1.026, 1.887, 11.704], [4.872, 3.355, 11.017], [9.962, 3.737, 9.853], [0.819, 9.331, 6.84], [4.08, 1.997, 13.064], [2.749, 7.837, 8.355], [1.814, 3.294, 6.274], [8.025, 7.295, 10.157], [7.568, 0.204, 15.565], [4.536, 9.068, 10.961], [6.287, 4.881, 13.404], [3.081, 5.9, 12.176], [6.019, 4.172, 6.662], [0.948, 5.666, 8.613], [7.824, 0.322, 10.507], [6.322, 0.252, 9.882], [9.992, 1.498, 7.761], [9.898, 8.005, 12.073], [1.41, 1.772, 5.864], [4.676, 4.593, 10.009], [2.364, 9.515, 6.389], [7.235, 5.285, 6.517], [8.415, 2.813, 15.817], [2.252, 2.891, 11.33], [0.642, 7.792, 9.904], [9.114, 3.228, 11.174], [7.762, 5.4, 13.065], [4.112, 3.984, 8.58], [5.928, 7.349, 8.527], [10.37, 1.303, 6.18], [6.143, 5.285, 10.007], [10.241, 2.723, 12.222], [1.483, 3.366, 7.872], [7.84, 9.583, 11.632], [3.873, 7.262, 12.732], [8.142, 1.892, 10.935], [3.592, 5.615, 10.651], [8.346, 4.826, 5.401], [2.672, 1.906, 17.811], [3.021, 5.3, 21.635], [10.02, 0.049, 21.632], [8.296, 1.277, 19.814], [6.52, 7.827, 21.445], [3.402, 2.659, 15.324], [0.896, 4.809, 15.429], [2.742, 7.789, 19.243], [9.771, 5.999, 17.341], [4.822, 4.974, 15.774], [3.315, 9.657, 18.892], [10.021, 3.826, 23.021], [3.262, 7.067, 17.406], [8.269, 2.532, 23.392], [8.539, 3.8, 19.224], [1.271, 1.162, 21.915], [6.314, 6.707, 17.425], [4.77, 7.784, 23.4], [3.021, 3.824, 23.018], [6.064, 2.19, 14.852], [4.772, 1.161, 21.915], [8.414, 6.529, 19.797], [1.275, 1.098, 19.833], [1.1, 8.625, 18.203], [3.019, 2.573, 21.431], [2.663, 0.954, 14.442], [4.815, 1.656, 19.8], [1.274, 4.972, 23.452], [3.021, 0.046, 21.629], [8.271, 6.418, 21.932], [1.27, 2.532, 23.386], [4.678, 6.761, 19.673], [1.858, 3.323, 16.412], [8.271, 10.228, 23.449], [10.022, 5.302, 21.639], [6.671, 7.351, 19.291], [10.02, 9.081, 23.027], [1.772, 0.058, 17.856], [1.182, 6.508, 19.797], [4.771, 2.531, 23.387], [10.013, 2.577, 21.434], [9.516, 4.515, 15.979], [4.771, 4.971, 23.45], [10.119, 5.207, 19.186], [10.012, 7.828, 21.446], [8.268, 7.785, 23.407], [1.082, 1.728, 15.426], [6.519, 2.575, 21.432], [7.576, 7.016, 12.655], [8.27, 1.165, 21.917], [6.7, 2.671, 19.305], [4.773, 6.413, 21.928], [6.522, 3.824, 23.02], [7.281, 9.078, 18.744], [5.18, 4.061, 18.968], [-0.004, 3.397, 17.482], [4.834, 3.691, 14.22], [3.021, 9.08, 23.024], [6.523, 5.3, 21.637], [1.272, 10.227, 23.446], [10.106, 2.188, 19.169], [4.77, 10.227, 23.447], [1.268, 7.785, 23.399], [8.273, 4.973, 23.453], [4.598, 5.512, 17.634], [3.141, 3.011, 19.36], [6.521, 9.079, 23.026], [1.028, 3.757, 19.693], [1.271, 6.414, 21.929], [6.522, 0.047, 21.632], [3.018, 7.825, 21.444], [2.847, 4.453, 17.867], [3.39, 4.754, 13.215], [5.818, 10.204, 14.321], [1.172, 7.222, 16.188], [9.754, 0.61, 15.519], [-0.2, 0.584, 17.877], [3.871, 9.794, 13.504], [8.715, 5.4, 14.363], [9.559, 9.243, 19.417], [5.53, 6.965, 14.58], [4.312, 8.868, 16.307], [7.016, 8.684, 16.42], [5.416, 10.195, 18.667], [2.439, 10.022, 15.952]]}, "run_times": ["melt and quench of 2 cells with the learned potential PET-MAD, 64 runs (157 atoms): 2,708 to 5,599 s each on 4 vCPUs (AMD EPYC, Intel Xeon).", "r²SCAN relaxation, 125 runs (157 atoms): 108 to 845 s each on 16 vCPUs (AMD EPYC, Intel Xeon).", "HSE06 single point, 4 runs (157 atoms): 424 to 968 s each on 16 vCPUs (AMD EPYC, Intel Xeon)."]}